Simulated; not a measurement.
{"formula": "Bi2Pd(SeO3)4", "space_group": "P2_1/c", "property": "band gap under pressure", "method": {"name": "r²SCAN, from cells of slightly less and more volume with the shape and atoms relaxed, at 0 K", "program": "dft", "known_error": "In our tests of r²SCAN on nine mostly stiff crystals without moments, the gap's dE/d ln V was on average 1.0 eV from the measured one and its dE/dP 7 meV per GPa, though a soft crystal's error per GPa can be many times that."}, "notes": ["The slopes leave out spin–orbit coupling, which can change them."], "values": {"gap_slope_with_pressure_meV_per_GPa": 70.6, "gap_slope_with_log_volume_eV": -2.69, "least_direct_gap_slope_with_log_volume_eV": -3.18, "hydrostatic_bulk_modulus_GPa": 38.1}, "structure": {"cell": {"a": 10.84, "b": 7.235, "c": 8.133, "beta": 109.7}, "sites": [["Bi", "4e", 0.4063, 0.122, 0.2563], ["Pd", "2a", 0, 0, 0], ["Se", "4e", 0.135, 0.1703, 0.3876], ["Se", "4e", 0.3151, 0.6738, 0.3633], ["O", "4e", 0.0647, 0.119, 0.8201], ["O", "4e", 0.1557, 0.0984, 0.194], ["O", "4e", 0.2963, 0.2178, 0.4802], ["O", "4e", 0.3257, 0.6166, 0.5698], ["O", "4e", 0.4078, 0.5151, 0.3044], ["O", "4e", 0.427, 0.6445, 0.9194]], "relaxed_in": "r²SCAN", "starting_structure": "a calculated one from the Materials Project"}, "ground_state": {"method": "r²SCAN", "program": "dft", "energy_above_hull_meV_per_atom": 0, "band_gap_eV": 2.31, "band_gap_with_spin_orbit_eV": 2.22, "magnetic_order": "none"}, "notes_on_the_results": {"notes": ["With 2% less and more volume (steps of 0.02 in ln V), and the shape and atoms relaxed, the pressure changes by +0.81 and −0.71 GPa, which is a bulk modulus of 38.1 GPa. Each 1% of volume changes a by 0.46%, b by 0.50% and c by 0.05%, and the angles too.", "The r²SCAN gap changes by +54 meV when squeezed and by −54 meV when stretched, so dE/d ln V is −2.69 eV and dE/dP is 70.6 meV per GPa.", "The least direct gap changes by +63 meV when squeezed and by −64 meV when stretched, so its dE/d ln V is −3.18 eV and its dE/dP is 83.4 meV per GPa.", "The remaining notes are on the crystal's structure and ground state.", "Without spin–orbit coupling, a wide gap in r²SCAN of an oxide of Bi is typically within about 10% of the measured edge of absorption."]}, "run_times": {"this_property": ["r²SCAN relaxation in a fixed cell, 9 runs (38 atoms, 72 k-points): from 35 s (2 steps) to 1.7 min (7 steps) on 16 vCPUs (AMD EPYC), summing to 11 min.", "r²SCAN single point with band energies, 3 runs (38 atoms, 18 k-points, bands at 42 k-points): 23 to 25 s each on 16 vCPUs (AMD EPYC), summing to 72 s.", "Together these used 3.2 vCPU-hours."]}}